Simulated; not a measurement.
{"formula": "Ag2MgSnS4", "space_group": "I-4", "property": "point defect", "of": {"defect": "Sn on Mg's site"}, "method": {"name": "HSE06 supercell at one k-point, with the atoms held where r²SCAN left them after a search in PBEsol, and corrected for its size", "program": "VASP 6.6.1, with our DFT code for the band gap and the permittivities, and pydefect 0.10.1 for the correction", "known_error": "This sort of defect wasn't checked systematically, but donors' levels deeper than 0.1 eV were 0.3 eV from measured ones on average, and anion vacancies' 0.5 eV."}, "notes": ["Charges from +2 to 0 were calculated, in a supercell of 48 atoms whose images lie 10.8 Å apart. There, at one mean-value k-point, away from Γ, VASP relaxed ten defect structures with PBEsol, and then, with r²SCAN, the best at each charge that the defect held. A relaxation stops, often at its first step in the second functional, once it is predicted to gain under 4 meV more in the first or 8 meV in the second, and that gain is counted. One that runs out of steps may have up to 50 meV left. The size correction (after Kumagai and Oba) uses a static permittivity of 8.4.", "VASP then ran HSE06 on three of the defect's structures and on the perfect cell, with the atoms held. Those are the states that were stable in r²SCAN or might become so, and the hybrid hasn't tested any other charge. The valence-band top is the perfect cell's highest level, moved by r²SCAN's step from its k-point to the true top, and the gap of 1.9 eV is HSE06's by our DFT code. These values leave out spin–orbit coupling, which hardly changes the ground state's gap.", "Only the nearest neighbours are listed, so longer bonds may be left out.", "The remaining notes are on the crystal's structure and ground state.", "r²SCAN puts Cu's and Ag's filled d levels too high, so such a compound's gap is typically 0.6 to 1.1 eV too narrow, and can close."], "caution": "Some of these results are doubtful; see the notes after them.", "values": {"host_band_gap_eV": 1.93, "stable_charges": [2, 1, 0], "further_charges_may_be_stable": true, "transition_levels": [{"charges": "+2/+1", "above_valence_band_eV": 0.98, "below_conduction_band_eV": 0.95}, {"charges": "+1/0", "above_valence_band_eV": 1.14, "below_conduction_band_eV": 0.79}]}, "structure": {"cell": {"a": 5.84, "c": 11.214}, "sites": [["Ag", "2a", 0, 0, 0], ["Ag", "2c", 0, 0.5, 0.25], ["Mg", "2b", 0, 0, 0.5], ["Sn", "2d", 0, 0.5, 0.75], ["S", "8g", 0.2306, 0.254, 0.6254]], "relaxed_in": "r²SCAN", "starting_structure": "a calculated one from the Alexandria database"}, "ground_state": {"method": "r²SCAN", "program": "our DFT code", "energy_above_hull_meV_per_atom": 5, "magnetic_order": "none"}, "notes_on_the_results": {"notes": ["As the Fermi level rises through the gap, the defect's charge goes from +2 to +1, then 0. (+2/+1) lies 0.98 eV above the valence-band top and 0.95 eV below the conduction-band bottom. (+1/0) lies 1.14 eV above the valence-band top and 0.79 eV below the conduction-band bottom. No negative state was found to be stable in the gap.", "Counting from the valence-band top, the study from r²SCAN's energies, in the same gap, has (+2/+1) at 0.93 eV; (+1/0) at 1.15 eV.", "At a charge of +2, it has 4 S at 2.45 Å, where Mg had 4 S at 2.45 Å. At a charge of +1, with one unpaired electron and 85% of the atoms' spin on one Sn and four S, it has 4 S at 2.57 Å, where Mg had 4 S at 2.45 Å. At a charge of 0, it has 4 S at 2.74 Å, where Mg had 4 S at 2.45 Å.", "No run was made at a negative charge, since the search stops where PBEsol shows no level of the defect's own for more electrons, so such a state isn't ruled out.", "The charge +1 is stable by only 0.08 eV, which is within this method's error, so it may not be stable at all."]}, "run_times": {"this_property": ["Our DFT code, r²SCAN single point (8 atoms, 4×4×4 k-mesh): 9 s on 4 vCPUs (Intel Xeon).", "Our DFT code, HSE06 single point (8 atoms, 75 k-points): 37 s on 16 vCPUs (AMD EPYC).", "Our DFT code, r²SCAN single point with band energies (8 atoms, 5×5×5 k-mesh, bands at 4 k-points): 8 s on 4 vCPUs (AMD EPYC).", "Our DFT code, r²SCAN DFPT Γ-point phonons, permittivity and Born charges with their ground state (8 atoms, 128 k-points, further k-points of its own for the field's response): 54 s on 16 vCPUs (AMD EPYC).", "pydefect, finite-size charge corrections, 10 runs: 2 to 4 s each on 4 vCPUs (AMD EPYC), summing to 30 s.", "Its runs, timed or not, include those on the perfect crystal, and the semilocal search for the defect's structures."]}}